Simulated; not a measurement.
{"property": "binding energies and charge levels of a defect pair", "host": "silicon", "formula": "Si", "space_group": "Fd-3m", "defect": "Zn on a site of Si next to an interstitial Na", "symbol": "Zn_Si–Na_i", "method": "The defects' values and the gaps are calculated by DFT, and not measured. The main ones are the hybrid HSE06's, with r²SCAN's beside them where those were obtained. The program is the DFT code, a plane-wave PAW code, at 420 eV, with one mean-value k-point in each supercell. In every functional the cell is held at r²SCAN's lattice, and the host's sites and the distances between them are r²SCAN's. At each charge r²SCAN relaxed many starts in the small cell (sites, bonds made or broken, spins and random moves), and the best of those in the main cell. HSE06 then relaxed the best few at the charges that might be stable, with further starts where a carrier might settle on one atom. In the main cell the lowest states' energies add r²SCAN's change from that k-point to a 2×2×2 mesh. Charged cells have Kumagai and Oba's correction (Phys. Rev. B 89, 195205), by our own code, with the static permittivity. Band edges are the perfect crystal's in the same functional, a hybrid's from a coarse mesh plus r²SCAN's change to a fine one, and they aren't shifted to the measured gap. As a check of the size, r²SCAN's lowest structures were relaxed again in the large cell. There is no spin–orbit coupling, dispersion term or vibrational energy. Each run's spin is collinear and fixed. Open shells with no net spin were tried only on dangling bonds in a covalent crystal, or where some moments had turned over by themselves. Holes on separate anions were mostly tried only with parallel spins, so their net spin is undecided.", "known_error": "Against 60 measured levels of pairs, most of them in Si and none a deep one in an oxide, this method's HSE06 missed by 0.09 eV on average and by at most 0.42, so close levels or spins may be in the wrong order, and 14 of the 60 came out metastable or at or beyond a band's edge. Against 18 measured binding energies HSE06 missed by 0.21 eV on average and by at most 0.74, nearly always binding too strongly. Other functionals' values weren't checked against measurements. Levels in wide-gap oxides and nitrides are probably less sure, since they move with the share of exact exchange. The large cell moved about 95% of r²SCAN's levels and bindings by 0.09 eV or less, though it tends to move a layered host's further. Searching 61 defects again, with three times the random moves, found a lower state in HSE06 for 5 of them, by 0.2 to 0.5 eV, and at 7 of 183 stable charges.", "definitions": "The two parts are nearest neighbours of their kinds of site, and an interstitial lies beside its partner or on an atom beside it. A binding energy is the separate parts' energy less the pair's, so it's positive where they attract. At a fixed charge the parts share it in the cheapest way that their counted states allow, which may leave a hole (h⁺) or an electron (e⁻) to the crystal. At a given Fermi level each has its own stable charge, and electrons come and go at that level. A neutral defect is the lowest of its neutral state and its charged ones with their carriers given to the crystal, at the band's edge or self-trapped. Each charge has the lowest sites, shape and spin that were found for it, so a level may join states on unlike sites. Levels are thermodynamic. Stable charges, structures and unlabelled values are HSE06's. A level at or just beyond an edge is of a localised state, and may lie inside the real gap, above all where HSE06's is too narrow. Another functional's values are for the same charges, from its own valence band, and may lie outside its own gap. They're left out where no such state was obtained in it, or its lowest isn't counted. A state isn't counted if a carrier has over 30% of its weight spread on the far half of the atoms, so shallow, hydrogen-like levels are missing, and such a donor or acceptor shows as charged across the gap. Nor is one in which the host breaks down at an extreme charge, by joining its anions with more holes than the parts bring or by further atoms leaving their sites, though most that have a milder charge's shape do count, as do most pairs with v_O at +2. Such states weren't searched in full. A state's energy is its cell's less the perfect cell's, with its electrons exchanged at the valence band's top and no reservoir for its atoms. Its nearest atoms are in Å from its middle. An atom's moment is the spin in its share of the cell, which can be a neighbour's dangling bond's. A small v is a vacancy.", "notes_with_values_in_HSE06_unless_they_name_another_method": ["Some of these results are doubtful; see the notes after them."], "band_gap_eV": {"HSE06": 1.14, "r2SCAN": 0.77}, "binding_energies": {"at_fixed_charge": [{"reaction": "Zn_Si(-1) + Na_i(+1) → Zn_Si–Na_i(0)", "binding_eV": {"HSE06": 0.83, "r2SCAN": 0.81, "r2SCAN_in_the_large_cell": 0.81}}, {"reaction": "Zn_Si(-2) + Na_i(+1) → Zn_Si–Na_i(-1)", "binding_eV": {"HSE06": 1.17, "r2SCAN": 1.12, "r2SCAN_in_the_large_cell": 1.11}}], "by_fermi_level_in_HSE06": [{"fermi_level": "the valence band's top", "reaction": "Zn_Si(0) + Na_i(+1) + e⁻ → Zn_Si–Na_i(0)", "binding_eV": {"HSE06": 0.51}}, {"fermi_level": "mid-gap", "reaction": "Zn_Si(-1) + Na_i(+1) + e⁻ → Zn_Si–Na_i(-1)", "binding_eV": {"HSE06": 1.11}}, {"fermi_level": "the conduction band's bottom", "reaction": "Zn_Si(-2) + Na_i(+1) → Zn_Si–Na_i(-1)", "binding_eV": {"HSE06": 1.17}}], "between_neutral_defects_in_HSE06": {"binding_eV": {"HSE06": 1.65}, "with_their_carriers_in_the_crystal": ["Na_i(+1)"]}}, "stable_charges_in_HSE06": [0, -1], "charge_transition_levels": [{"transition": "(0/-1)", "above_valence_band_eV": {"HSE06": 0.28, "r2SCAN": 0.14, "r2SCAN_in_the_large_cell": 0.16}, "below_conduction_band_in_HSE06_eV": 0.86}], "levels_at_or_just_beyond_an_edge_in_HSE06": [{"transition": "(+1/0)", "above_valence_band_eV": {"HSE06": -0.02, "r2SCAN": -0.08, "r2SCAN_in_the_large_cell": -0.04}, "below_conduction_band_in_HSE06_eV": 1.16}], "parts_alone": {"Zn_Si": {"stable_charges_in_HSE06": [0, -1, -2], "charge_transition_levels": [{"transition": "(0/-1)", "above_valence_band_eV": {"HSE06": 0.32, "r2SCAN": 0.18, "r2SCAN_in_the_large_cell": 0.2}, "below_conduction_band_in_HSE06_eV": 0.83}, {"transition": "(-1/-2)", "above_valence_band_eV": {"HSE06": 0.63, "r2SCAN": 0.45, "r2SCAN_in_the_large_cell": 0.46}, "below_conduction_band_in_HSE06_eV": 0.52}], "levels_at_or_just_beyond_an_edge_in_HSE06": [{"transition": "(+1/0)", "above_valence_band_eV": {"HSE06": 0.01, "r2SCAN": -0.06, "r2SCAN_in_the_large_cell": -0.04}, "below_conduction_band_in_HSE06_eV": 1.14}]}, "Na_i": {"stable_charges_in_HSE06": [1], "charge_transition_levels": []}}, "states": [{"method": "HSE06, with r²SCAN's change to the finer mesh in its energy", "charge": 3, "stable_for_fermi_levels_eV": null, "net_spin_μB": 0, "structure": "One Zn lies on a 4-fold site of Si, with 4 Si at 2.41 to 2.63 Å and 1 Na at 2.70 Å. One Na lies between the sites, with 9 Si at 2.51 to 2.84 Å and 1 Zn at 2.70 Å. Those two atoms are 2.70 Å apart.", "energy_eV": {"HSE06": -4165.319}, "of_which_Kumagai_Oba_correction_eV": 0.782}, {"method": "HSE06", "charge": 2, "stable_for_fermi_levels_eV": null, "net_spin_μB": 1, "structure": "One Na lies between the sites, with 1 Zn at 2.51 Å and 9 Si at 2.54 to 2.86 Å. One Zn lies 0.36 Å from a 4-fold site of Si, with 4 Si at 2.33 to 2.86 Å and 1 Na at 2.51 Å. Those two atoms are 2.51 Å apart. Its largest moments, in μB, are 0.14 on Si and 0.11 on Si.", "energy_eV": {"HSE06": -4166.016}, "of_which_Kumagai_Oba_correction_eV": 0.381}, {"method": "HSE06, with r²SCAN's change to the finer mesh in its energy", "charge": 1, "stable_for_fermi_levels_eV": null, "net_spin_μB": 2, "structure": "One Zn lies on a 4-fold site of Si, with 4 Si at 2.34 to 2.62 Å and 1 Na at 2.49 Å. One Na lies between the sites, with 1 Zn at 2.49 Å and 9 Si at 2.54 to 2.84 Å. Those two atoms are 2.49 Å apart. Its largest moments, in μB, are 0.25 on Si, 0.23 on Si, 0.21 on Zn and 0.16 on Si.", "energy_eV": {"HSE06": -4166.17}, "of_which_Kumagai_Oba_correction_eV": 0.115}, {"method": "HSE06, with r²SCAN's change to the finer mesh in its energy", "charge": 0, "stable_for_fermi_levels_eV": [0.0, 0.28], "net_spin_μB": 1, "structure": "One Zn lies on a 4-fold site of Si, with 4 Si at 2.29 to 2.71 Å and 1 Na at 2.50 Å. One Na lies between the sites, with 1 Zn at 2.50 Å and 9 Si at 2.54 to 2.83 Å. Those two atoms are 2.50 Å apart. Its largest moments, in μB, are 0.32 on Si and 0.10 on Zn.", "energy_eV": {"HSE06": -4166.191}, "of_which_Kumagai_Oba_correction_eV": 0, "nearest_atoms": ["Zn 0.66 0.75 0.75", "Na -0.66 -0.75 -0.75", "Si 2.14 1.99 1.99", "Si -0.73 -0.85 1.97", "Si -0.72 1.97 -0.87", "Si 0.71 -2.26 -2.26", "Si -2.17 -2.25 0.66", "Si -2.17 0.65 -2.26", "Si 2.10 -0.86 -0.88", "Si -3.47 -0.81 -0.81", "Si -0.73 -3.57 -0.80", "Si -0.73 -0.80 -3.58"], "next_state_found": {"method": "HSE06, with r²SCAN's change to the finer mesh in its energy", "higher_by_eV": {"HSE06": 0.22}, "net_spin_μB": 1, "structure": "One Zn lies on a 4-fold site of Si, with 4 Si at 2.34 to 2.48 Å and 1 Na at 2.69 Å. One Na lies between the sites, with 9 Si at 2.50 to 2.83 Å and 1 Zn at 2.69 Å. Those two atoms are 2.69 Å apart. Its largest moments, in μB, are 0.29 on Si and 0.13 on Zn."}}, {"method": "HSE06, with r²SCAN's change to the finer mesh in its energy", "charge": -1, "stable_for_fermi_levels_eV": [0.28, 1.14], "net_spin_μB": 0, "structure": "One Zn lies on a 4-fold site of Si, with 4 Si at 2.29 to 2.46 Å and 1 Na at 2.47 Å. One Na lies between the sites, with 1 Zn at 2.47 Å and 9 Si at 2.54 to 2.80 Å. Those two atoms are 2.47 Å apart.", "energy_eV": {"HSE06": -4165.907}, "of_which_Kumagai_Oba_correction_eV": 0.066, "nearest_atoms": ["Zn 0.71 0.71 0.71", "Na -0.71 -0.71 -0.71", "Si 2.03 2.03 2.04", "Si 2.01 -0.77 -0.76", "Si -0.77 2.01 -0.76", "Si -0.77 -0.77 2.01", "Si -2.20 0.71 -2.20", "Si 0.71 -2.20 -2.20", "Si -2.20 -2.20 0.71", "Si -0.76 -0.76 -3.51", "Si -0.76 -3.52 -0.76", "Si -3.52 -0.76 -0.76"], "next_state_found": {"method": "HSE06, with r²SCAN's change to the finer mesh in its energy", "higher_by_eV": {"HSE06": 0.3}, "net_spin_μB": 0, "structure": "One Zn lies on a 4-fold site of Si, with 4 Si at 2.34 to 2.45 Å and 1 Na at 2.70 Å. One Na lies between the sites, with 9 Si at 2.48 to 2.83 Å and 1 Zn at 2.70 Å. Those two atoms are 2.70 Å apart."}}], "search": {"charges_tried": [-3, -2, -1, 0, 1, 2, 3, 4, 5], "r2SCAN_relaxations_in_the_small_cell": 454, "r2SCAN_relaxations_in_the_main_cell": 42, "HSE06_relaxations": 13}, "host_crystal": {"lattice": "relaxed in r²SCAN", "primitive_cell_Å": ["0.0000 2.7221 -2.7221", "-2.7221 -2.7221 0.0000", "0.0000 2.7221 2.7221"], "atoms_Å": ["Si -2.0415 0.6805 -2.0416", "Si -0.6805 2.0416 2.0416"], "static_permittivity_in_r2SCAN_xx_yy_zz": [11.7, 11.7, 11.7], "supercells": {"small": {"atoms": 64, "nearest_image_Å": 10.9}, "main": {"atoms": 216, "nearest_image_Å": 16.3, "matrix": [[-3, -6, -3], [-3, 0, 3], [-3, 0, -3]], "k_point": [0.23, -0.23, -0.25]}, "large": {"atoms": 512, "nearest_image_Å": 21.8}}}, "notes_on_the_results": {"notes_with_values_in_HSE06_unless_they_name_another_method": ["Zn_Si(+1) has another spin within 0.1 eV, so its spin is undecided."]}, "run_times": ["search of many r²SCAN relaxations, four at a time, in the small cell, 13 runs (64 to 65 atoms): 511 to 1,193 s each on 16 vCPUs (AMD EPYC).", "r²SCAN relaxation, in the main cell, 43 runs: 70 to 663 s each on 8 vCPUs (AMD EPYC, Intel Xeon).", "HSE06 band edges, in the primitive cell (2 atoms): 7 s on 32 vCPUs (AMD EPYC).", "r²SCAN band edges, in the primitive cell, 2 runs (2 atoms): 6 to 14 s each on 32 vCPUs (AMD EPYC).", "HSE06 relaxation, in the main cell, 14 runs: 7 to 39 s each on one H100.", "r²SCAN single point, in the main cell on 2×2×2 k-points, 26 runs: 85 to 400 s each on 16 vCPUs (AMD EPYC, Intel Xeon).", "r²SCAN single point, in the main cell, 10 runs: 51 to 158 s each on 8 vCPUs (AMD EPYC).", "r²SCAN relaxation, in the large cell: 113 s on 32 vCPUs (AMD EPYC).", "r²SCAN relaxation, in the large cell, 3 runs: 10 to 21 s each on one H100."]}